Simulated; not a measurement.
{"formula": "Ti8CuC4", "space_group": "C2/m", "property": "relaxed structure and formation energy", "method": {"name": "r²SCAN", "program": "dft", "known_error": "On alloys and other crystals with few anions or none in our tests, it missed measured formation enthalpies by 0.05 eV per atom and volumes by 1.5% on average. Its competing phases and elements may have used any of our builds. Put on one zero, their energies agreed within 0.13 meV per atom in nine of ten, but about one magnetic run in fifty ended in another state."}, "notes": ["The hull is built from a list of measured and predicted phases of these elements, in the same method. Most of those were relaxed by a learned potential and then loosely by DFT, which in a few left the potential's cell as it was.", "In our tests the cohesive energies of 22 transition metals missed by 0.4 eV per atom on average, and a compound carries its elements' errors in proportion.", "The states at the Fermi level are averaged over about 0.1 eV.", "A label such as Ti1 counts that element's sites, in the structure's order.", "The formation energy is relative to ω-Ti (lower in r²SCAN than its usual form), fcc Cu and graphite.", "Our list of phases has no other structure of this formula, so none was compared."], "structure": {"cell": {"a": 14.686, "b": 3.084, "c": 10.095, "beta": 131.61}, "sites": [["Ti", "4i", 0.0424, 0, 0.7286], ["Ti", "4i", 0.3031, 0, 0.9388], ["Ti", "4i", 0.3409, 0, 0.6667], ["Ti", "4i", 0.3614, 0, 0.4046], ["Cu", "2a", 0, 0, 0], ["C", "4i", 0.1489, 0, 0.4644], ["C", "4i", 0.3294, 0, 0.1692]], "relaxed_in": "r²SCAN", "before_relaxation": {"source": "a calculated one from the Alexandria database", "space_group": "C2/m", "cell": {"a": 14.75, "b": 3.089, "c": 10.102, "beta": 131.41}, "sites": [["Ti", "4i", 0.0421, 0, 0.7306], ["Ti", "4i", 0.3013, 0, 0.9364], ["Ti", "4i", 0.3396, 0, 0.6662], ["Ti", "4i", 0.3631, 0, 0.4064], ["Cu", "2a", 0, 0, 0], ["C", "4i", 0.1484, 0, 0.4633], ["C", "4i", 0.3301, 0, 0.1696]]}}, "values": {"formation_energy_eV_per_atom": -0.637, "energy_above_hull_meV_per_atom": 84, "cohesive_energy_eV_per_atom": 6.16, "band_gap_eV": 0.0, "states_at_fermi_level_per_eV_per_atom": 0.58, "unenhanced_sommerfeld_coefficient_mJ_per_K2_per_mol_of_atoms": 1.37, "density_g_per_cm3": 4.8, "volume_Å3_per_atom": 13.15, "magnetic_order": "none", "dimensions_of_bonding": 3, "is_polar": false, "nearest_neighbours_Å": {"Ti–C": 2.09, "Ti–Cu": 2.95}, "neighbours": {"Ti1": "3 C at 2.10 Å, 11 Ti at 2.89 to 3.08 Å and 1 Cu at 3.19 Å", "Ti2 and Ti3": "3 C at 2.09 to 2.13 Å, 10 Ti at 2.85 to 3.14 Å and 2 Cu at 2.95 to 2.96 Å", "Ti4": "3 C (1 at 2.09 and 2 at 2.10 Å) and 12 Ti at 2.85 to 3.14 Å", "Cu": "10 Ti (4 at 2.95, 4 at 2.96 and 2 at 3.19 Å) and 2 Cu at 3.08 Å", "C1 and C2": "6 Ti at 2.09 to 2.13 Å [CTi₆ octahedron, angles 86 to 95°]"}, "lowest_mixture_of_other_formulas": [{"formula": "Ti3C2", "space_group": "Fddd", "share_of_atoms": 0.769, "formation_energy_eV_per_atom": -0.903, "structure_is_from": "Alexandria"}, {"formula": "Ti2Cu", "space_group": "I4/mmm", "share_of_atoms": 0.231, "formation_energy_eV_per_atom": -0.117, "structure_is_from": "the Materials Project"}], "energy_above_that_mixture_meV_per_atom": 84}, "notes_on_the_results": {"notes": ["DFT reaches this structure both by itself and after a learned potential has taken the relaxation's first steps. No distortion of lower symmetry was looked for, except any that an order of spins or orbitals brings, so the crystal may be unstable against one.", "Through their 3 C, Ti1 and Ti4 each share an edge with 1 Ti, and corners with 13 Ti (Ti–C–Ti 88 to 180°). Through their 3 C, Ti2 and Ti3 each share edges with 3 Ti, and corners with 9 Ti (Ti–C–Ti 89 to 180°). That count leaves out Cu.", "No lower state came from starting with parallel or opposed spins."]}, "run_times": {"relaxation_and_ground_state": ["The learned potential PET-MAD, first guess at the structure, which DFT may not use (13 atoms): 25 s on 4 vCPUs (AMD EPYC).", "r²SCAN single point, 3 runs (13 atoms): from 18 s (192 k-points, light settings) to 35 s (81 k-points, spin-polarised) on 4 vCPUs (AMD EPYC), summing to 80 s.", "r²SCAN single point, 12 runs (13 atoms): from 10 s to 32 s (both of those: 192 k-points, spin-polarised, light settings) on 16 vCPUs, summing to 3.1 min.", "r²SCAN relaxation, 2 runs (13 atoms): 7 s (81 k-points, 4 steps) and 16 s (240 k-points, 7 steps) on 16 vCPUs (AMD EPYC).", "r²SCAN single point with band energies (13 atoms, 300 k-points, bands at 364 k-points): 21 s on 16 vCPUs (AMD EPYC).", "Together these used 68 vCPU-minutes."]}}